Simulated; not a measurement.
{"material": "amorphous Si₅₆La₃₆Al₈ oxide", "nominal_atomic_percent": {"Al": 2.88, "La": 12.95, "O": 64.03, "Si": 20.14}, "how_its_cells_were_made": "The learned potential PET-MAD-S 1.6 cooled 6 melts of about 100 atoms (starting temperature 3800 to 4200 K) at 83 to 93 K/ps, with its pressure corrected to DFT's, to 45% of their starting temperature, and then to 300 K in a few ps. VASP, in r²SCAN+rVV10 without spin, then relaxed each glass's atoms and volume at 0 K. Springs kept the hot anions from pairing. So fast a quench leaves more disorder than a real glass has, and the composition may really crystallise or unmix.", "cell": "Number 2 of 6. One cell's values scatter about the glass's.", "atoms_in_the_cell": {"Al": 3, "La": 13, "O": 64, "Si": 20}, "structure": {"method": "A learned potential's quench, last relaxed in r²SCAN+rVV10 by our DFT code.", "cubic_cell_side_angstrom": 11.175, "positions_angstrom": {"Al": [[8.69, 4.7, 10.68], [5.77, 6.18, 3.99], [0.04, 4.22, 4.89]], "La": [[4.2, 5.93, 6.79], [0.54, 8.04, 9.56], [5.52, 1.12, 4.56], [8.82, 1.84, 6.52], [9.83, 5.29, 7.64], [9.13, 7.15, 4.43], [5.51, 9.16, 2.1], [2.08, 2.49, 6.58], [2.05, 2.47, 2.65], [10.95, 10.26, 5.43], [0.2, 8.72, 1.92], [3.47, 9.81, 7.29], [5.32, 6.07, 11.06]], "O": [[7.56, 8.53, 6.35], [3.89, 10.27, 3.21], [8.85, 0.27, 1.83], [9.02, 6.3, 9.94], [5.49, 2.93, 8.53], [4.46, 2.3, 2.65], [11.03, 1.76, 11.15], [9.66, 3.57, 9.7], [9.85, 8.49, 11.12], [0.7, 5.74, 8.88], [8.37, 1.58, 10.8], [2.95, 1.17, 4.51], [4.06, 1.18, 7.1], [2.26, 7.39, 6.29], [7.78, 3.99, 7.74], [2.79, 4.44, 7.88], [5.58, 5.52, 8.66], [7.25, 2.95, 4.86], [8.91, 5.03, 5.42], [10.06, 1.04, 8.88], [2.62, 5.09, 10.55], [9.17, 10.38, 7.07], [1.69, 3.62, 4.68], [4.8, 6.81, 2.51], [1.25, 3.15, 9.39], [1.22, 6.99, 0.54], [5.44, 0.33, 9.14], [4.06, 10.59, 11.14], [4.11, 5.42, 4.34], [9.32, 9.41, 3.43], [1.49, 0.69, 9.35], [0.49, 4.51, 1.05], [6.55, 11.06, 0.43], [7.31, 5.46, 3.49], [0.46, 9.86, 8.12], [2.2, 7.07, 3.59], [2.23, 10.04, 5.4], [10.78, 3.45, 6.42], [5.07, 1.95, 0.03], [9.21, 0.6, 4.51], [0.22, 8.24, 4.48], [5.04, 8.06, 6.94], [2.77, 5.17, 1.94], [4.03, 8.13, 0.48], [6.66, 1.2, 6.9], [5.39, 10.2, 5.73], [10.57, 3.88, 3.29], [9.83, 7.74, 7.08], [1.62, 9.52, 0.22], [9.06, 4.5, 1.15], [5.37, 4.33, 1.24], [8.25, 8.66, 9.02], [10.31, 6.43, 2.51], [0.25, 5.92, 5.29], [1.19, 10.87, 3.18], [7.05, 4.32, 10.27], [6.24, 5.38, 5.65], [6.91, 2.12, 1.81], [7.17, 7.68, 0.16], [0.42, 0.9, 6.87], [2.95, 8.74, 9.34], [6.09, 7.92, 4.4], [2.4, 2.05, 0.43], [6.94, 10.72, 3.41]], "Si": [[3.41, 6.13, 3.07], [10.33, 4.87, 2.03], [8.72, 8.89, 7.47], [8.55, 10.85, 3.35], [7.7, 0.99, 0.96], [1.31, 7.15, 5.02], [1.84, 4.64, 9.16], [0.25, 0.26, 8.36], [1.35, 1.91, 10.47], [6.03, 8.73, 5.84], [5.24, 0.43, 10.74], [2.59, 10.81, 4.02], [7.44, 4.54, 4.89], [1.72, 5.5, 0.71], [5.42, 2.76, 1.43], [9.77, 2.03, 10.17], [5.44, 1.44, 7.91], [6.52, 4.18, 8.73], [3.13, 9.23, 10.89], [8.52, 7.82, 10.44]]}}, "density": {"method": "The volume that VASP's r²SCAN+rVV10 gave after the learned potential's quench.", "known_error": "It was 4% from the measured density (root mean square) in 45 oxide glasses and dense films.", "g_per_cm3": 4.13}, "thermal_conductivity": {"method": "Calculated by the harmonic theory of Allen and Feldman, in r²SCAN+rVV10 without spin, by our plane-wave PAW DFT code. That relaxed the cell's atoms again at its volume, to 0.003 eV/Å, and found its force constants by perturbation theory, at 500 eV and Γ. They were interpolated to 4×4×4 wavevectors, with the long-ranged forces of the Born charges. A mode's diffusivity sums its couplings to the others by the heat flux, and we gave that sum's delta function a Gaussian's standard deviation of 1.3 meV, which is four spacings of the lower half of the modes. The modes have Bose–Einstein statistics, and the structure is frozen at every temperature. Anharmonicity, the long free paths of sound waves, any electrons' heat and a film's interfaces are left out.", "known_error": "It usually reads low, and it failed its check on films. For about 55 bulk oxide glasses at room temperature, it gave a median 0.8 of the measured value, and 0.65 to 1.1 for eight in ten. About a quarter of those were measured as diffusivities, which we multiplied by our own heat capacities. For 19 oxide and nitride films the median was 0.8 too, but that range was 0.5 to 1.6, and it predicted the changes between one laboratory's films no better than assuming none. In–Zn and In–Ga–Zn oxides read 0.45 to 0.75, and no oxide of Hf or Zr could be checked. Other temperatures are nearly unchecked, and the cold values can be much lower still, as Si₃N₄'s was at 100 K.", "at_300_k_w_per_m_k": 0.658, "along_x_y_and_z_at_300_k_w_per_m_k": [0.714, 0.608, 0.652], "by_temperature_w_per_m_k": {"100 K": 0.37, "150 K": 0.484, "200 K": 0.562, "250 K": 0.617, "300 K": 0.658, "400 K": 0.714, "500 K": 0.749, "600 K": 0.772}}, "dielectric_response": {"method": "Perturbation theory in r²SCAN+rVV10 by our DFT code, on a shifted 2×2×2 mesh, with the ions' part from the harmonic modes at Γ. One soft mode can dominate that part in a cell.", "known_error": "These weren't themselves checked against measurements. In 356 oxide cells both constants were a median 2% above those of a method in VASP, whose static constant erred by about 25% against measured oxides. That one was 1.6 to 1.8 times too high for five of nine films with much La or Zr, and only 0.4 to 0.6 of the four highest measured constants, those of Nb₂O₅, SrTa₂O₆, LaLuO₃ and a bismuth borate.", "electronic_dielectric_constant": 3.03, "static_dielectric_constant": 11.7, "mean_born_charges_e": {"Al": 2.61, "La": 3.99, "O": -1.95, "Si": 3.26}}, "run_times": ["r²SCAN+rVV10 relaxation, perturbation theory with a field and Allen–Feldman sums in our DFT code (100 atoms): 459 s on 16 vCPUs (AMD EPYC)."]}